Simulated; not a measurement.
{"formula": "ScRhAu2", "space_group": "P4/mmm", "property": "electric field gradients and quadrupole couplings", "method": {"name": "r²SCAN", "program": "dft", "known_error": "These runs use's own PAW data, which differ from the ground state's."}, "notes": ["The gradients are for atoms at rest. Vzz is the tensor's principal value of largest size. A coupling is the size of eQVzz/h, for the isotope's tabulated quadrupole moment Q (Stone, IAEA, INDC(NDS)-0833, 2021).", "Spin–orbit coupling is left out, which can move the gradients at and beside Au. In our tests it moved some heavy elements' by next to nothing, and Bi's in Bi₂Se₃ by over half."], "caution": "Some of these results are doubtful; see the notes after them.", "structure": {"cell": {"a": 3.958, "c": 4.225}, "sites": [["Sc", "1a", 0, 0, 0], ["Rh", "1c", 0.5, 0.5, 0], ["Au", "2e", 0, 0.5, 0.5]], "relaxed_in": "r²SCAN", "starting_structure": "a calculated one from the Open Quantum Materials Database"}, "values": {"sites": {"Sc": {"Vzz_1e21_V_per_m2": 1.09, "asymmetry": 0.0, "isotope": "45Sc", "quadrupole_coupling_size_MHz": 5.79, "highest_NQR_line_MHz": 1.24}, "Rh": {"Vzz_1e21_V_per_m2": -6.5, "asymmetry": 0.0}, "Au": {"Vzz_1e21_V_per_m2": 13.1, "asymmetry": 0.55, "Vzz_axis": "at right angles to c", "isotope": "197Au", "quadrupole_coupling_size_MHz": 174, "highest_NQR_line_MHz": 91.1}}}, "ground_state": {"method": "r²SCAN", "program": "dft", "energy_above_hull_meV_per_atom": 0, "magnetic_order": "none"}, "notes_on_the_results": {"notes": ["By Löwdin's projections in the DFT code, Au's d orbitals hold 9.62 electrons, and dxy + dx²−y² − (dxz + dyz)/2 − dz² is +0.01, with z along the axis of Vzz. These counts move charge from anions to cations, so they compare only between sites with like neighbours, and to about 0.03 electron. A positive imbalance makes Vzz more positive, but uneven p orbitals, which aren't counted, often outweigh it.", "The gradient at Au is less sure than the known error says. Those of linear gold(I) were 11 to 38% too small, and those of square-planar gold(III) up to 1.9 mm/s off, most of all where the measured one is near zero.", "At Sc and Rh, a coarser mesh of k-points may change the gradient by up to a quarter, or by 0.04 × 10²¹ V/m² where it is small."]}, "run_times": {"this_property": ["r²SCAN single point with electric field gradients (4 atoms, 14,896 k-points): 68 s on 4 vCPUs (Intel Xeon).", "r²SCAN single point with electric field gradients on a coarser k-mesh as a check (4 atoms, 5,850 k-points): 24 s on 4 vCPUs (Intel Xeon).", "r²SCAN single point (4 atoms, 3,136 k-points): 18 s on 4 vCPUs (AMD EPYC).", "Together these used 7.3 vCPU-minutes."]}}